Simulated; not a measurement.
{"formula": "CsGdZnTe2Se", "space_group": "Cmcm", "property": "relaxed structure and formation energy", "method": {"name": "r²SCAN+rVV10", "program": "dft"}, "notes": ["A learned potential took the relaxation's first steps, and DFT finished it. No distortion of lower symmetry was looked for, except any that an order of spins or orbitals brings, so the crystal may be unstable against one.", "The values with spin–orbit coupling rest on a further run, with no atom moved and the spins started along c. All the others leave it out.", "The hull is built from a list of measured and predicted phases of these elements, in the same method. Most of those were relaxed by a learned potential and then loosely by DFT, which in a few left the potential's cell as it was.", "Our list of phases has no other structure of this formula, so none was compared.", "Its gap is called direct or indirect in the zone of the magnetic cell, which is twice as large as the crystal's primitive cell and folds its bands.", "The gap in r²SCAN+rVV10 is typically 20 to 30% too narrow, by our tests.", "With spin–orbit coupling a gap in r²SCAN+rVV10 is usually too narrow, so it needn't be nearer the real one than the gap without.", "r²SCAN+rVV10 can choose the wrong magnetic order, or give one to a crystal that really has none."], "caution": "Some of these results are doubtful; see the notes after them.", "structure": {"cell": {"a": 4.321, "b": 16.365, "c": 11.286}, "sites": [["Cs", "4c", 0, 0.2708, 0.25], ["Gd", "4a", 0, 0, 0], ["Zn", "4c", 0, 0.5428, 0.25], ["Te", "8f", 0, 0.3705, 0.555], ["Se", "4c", 0, 0.9549, 0.25]], "relaxed_in": "r²SCAN+rVV10", "before_relaxation": {"source": "a calculated one from the Open Quantum Materials Database", "space_group": "Cmcm", "cell": {"a": 4.381, "b": 16.881, "c": 11.343}, "sites": [["Cs", "4c", 0, 0.2681, 0.25], ["Gd", "4a", 0, 0, 0], ["Zn", "4c", 0, 0.5389, 0.25], ["Te", "8f", 0, 0.3747, 0.5552], ["Se", "4c", 0, 0.9532, 0.25]]}}, "values": {"formation_energy_eV_per_atom": -1.408, "energy_above_hull_meV_per_atom": 3, "cohesive_energy_eV_per_atom": 3.82, "band_gap_eV": 1.7, "gap_is_direct": true, "least_direct_gap_eV": 1.7, "density_g_per_cm3": 5.74, "volume_Å3_per_atom": 33.26, "magnetic_order": "antiferromagnetic", "kind_of_order_is_decided_in_this_method": true, "net_moment_μB_per_formula_unit": 0.0, "formation_energy_with_spin_orbit_eV_per_atom": -1.403, "band_gap_with_spin_orbit_eV": 1.55, "dimensions_of_bonding": 3, "is_polar": false, "nearest_neighbours_Å": {"Zn–Se": 2.6, "Zn–Te": 2.62, "Gd–Se": 2.92, "Cs–Se": 3.71}, "neighbours": {"Cs": "2 Se at 3.71 Å and 6 Te (2 at 3.81 and 4 at 3.86 Å)", "Gd": "2 Se at 2.92 Å and 4 Te at 3.09 Å [GdSe₂Te₄ octahedron]", "Zn": "2 Se at 2.60 Å and 2 Te at 2.62 Å [ZnSe₂Te₂ tetrahedron, angles 107 to 114°]", "Te": "1 Zn at 2.62 Å, 2 Gd at 3.09 Å and 3 Cs (1 at 3.81 and 2 at 3.86 Å)", "Se": "2 Zn at 2.60 Å (113° apart), 2 Gd at 2.92 Å and 2 Cs at 3.71 Å"}, "shortest_distances_of_other_pairs_Å": {"Gd–Zn": 3.62}, "lowest_mixture_of_other_formulas": [{"formula": "CsGdZnTe3", "space_group": "Cmcm", "share_of_atoms": 0.667, "formation_energy_eV_per_atom": -1.295, "structure_is_from": "the Materials Project"}, {"formula": "CsGdZnSe3", "space_group": "Cmcm", "share_of_atoms": 0.333, "formation_energy_eV_per_atom": -1.642}], "energy_above_that_mixture_meV_per_atom": 3}, "notes_on_the_results": {"notes": ["Through its 4 Te and 2 Se, Gd shares edges with 2 Gd and 4 Zn, and corners with 2 Gd (Gd–Se–Gd 151°). Through its 2 Te and 2 Se, Zn shares edges with 4 Gd, and corners with 2 Zn (Zn–Se–Zn 113°). That count leaves out Cs.", "The formation energy is relative to bcc Cs, ferromagnetic hcp Gd, hcp Zn, trigonal Te and trigonal Se.", "Its band edges weren't searched for again with spin–orbit coupling, so its gap with that may be too wide."], "on_the_method": {"known_error": "On compounds with a large volume per atom in our tests, it missed measured formation enthalpies by 0.06 eV per atom and volumes by 1.7% on average. Its competing phases and elements may have used any of our builds. Put on one zero, their energies agreed within 0.13 meV per atom in nine of ten, but about one magnetic run in fifty ended in another state."}}, "run_times": {"relaxation_and_ground_state": ["The learned potential PET-OMat, first guess at the structure, which DFT may not use (12 atoms): 7 s on 4 vCPUs (AMD EPYC).", "r²SCAN+rVV10 single point, 8 runs (spin-polarised): from 20 s (12 atoms, 20 k-points, light settings) to 43 s (24 atoms, 10 k-points, light settings) on 4 vCPUs (Intel Xeon), summing to 4.1 min.", "r²SCAN+rVV10 single point, 8 runs (spin-polarised): from 9 s (24 atoms, 12 k-points, light settings) to 38 s (24 atoms, 72 k-points) on 16 vCPUs (Intel Xeon), summing to 2.6 min.", "r²SCAN+rVV10 relaxation (12 atoms, 24 k-points, spin-polarised, 6 steps): 21 s on 16 vCPUs (Intel Xeon).", "r²SCAN+rVV10 single point with band energies, 3 runs (24 atoms, spin-polarised): from 15 s (8 k-points, bands at 10 k-points) to 83 s (72 k-points, bands at 62 k-points) on 16 vCPUs, summing to 2.7 min.", "r²SCAN+rVV10+SOC single point with band energies (24 atoms, 8 k-points, bands at 10 k-points): 92 s on 16 vCPUs (Intel Xeon).", "Together these used 2.2 vCPU-hours."]}}